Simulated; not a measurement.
{"series": "on several surfaces: first SiH₃(NiPr₂) binds at X–H and loses NiPr₂ as HNiPr₂; and in this step the radical NH₂ takes a hydrogen from the grafted group's central atom", "what_changes": "the surface", "about": "These values are gathered from the members' own records, and the series may have further members that aren't given here. A pair of members is compared in the methods that have both. The methods disagree on it if two put it in opposite orders, each by more than any stated margin, and it's otherwise too close to tell if one is within that margin. Signs are counted likewise. A percentage is null where the mean size is within the margin. Agreement between methods doesn't show that they're right.", "quantities": [{"quantity": "the barrier from the lowest earlier minimum on the surface to the saddle, in eV", "methods_and_checks": ["Plane-wave PAW DFT on slabs in VASP 6.6.1, with no zero-point terms. A learned potential proposed the structures, r²SCAN+rVV10 converged them, and any other method is a single point on those. This sort of step hasn't been checked against measurements. Where 17 of our saddles' energies from the gas were set against experiments, mostly for small molecules on silicon and metals, r²SCAN+rVV10 was off by 0.38 eV on average (70% of their mean size), and too low in 16. On the same structures the error was 0.30 eV (55%) in rev-vdW-DF2, 0.28 eV (51%) in RPBE. These checks, and any counts of repeated searches, are from calculations in our DFT code, another code. On our DFT code's structures for 81 cases, VASP's barriers and energies differed from that code's by a mean 0.016 eV in r²SCAN+rVV10 (1.4% of their mean size), by 0.009 eV or less in HSE06-D3(BJ) and RPBE (under 1%), and by 0.031 eV in rev-vdW-DF2 (3%). In the 38 quickest of 64 cases that were repeated whole, r²SCAN+rVV10's values differed by a median 0.013 eV (1%). But three of those searches ended with another path or site, and had values up to fourfold, or 1.5 eV, apart. RPBE has no dispersion term, so can put a state that dispersion binds, as it does a large adsorbed molecule, far too high. The methods' agreement is therefore also counted without it. A value “on a cluster” is a hybrid's on the slab, corrected to the named method on a cluster that is cut from it, and so isn't independent of that hybrid's."], "members": [{"member": "α-cristobalite SiO₂(101) with 4.9 single silanols per nm²", "note": "Its own record lists a doubt. Its radical was aimed by rule, with no wider search. It takes a hydrogen bond from an OH at the path's start and at its top saddle.", "r²SCAN+rVV10": 0.22, "CCSD(T) on a cluster": 0.43, "HSE06-D3(BJ)": 0.22, "rev-vdW-DF2": 0.07, "RPBE": 0.12, "ωB97M-V on a cluster": 0.37}, {"member": "β-Si₃N₄(0001) with 6.0 NH₂ and 6.0 NH per nm²", "note": "Its radical was aimed by rule, with no wider search.", "r²SCAN+rVV10": 0.01, "CCSD(T) on a cluster": 0.13, "HSE06-D3(BJ)": 0.03, "rev-vdW-DF2": -0.06, "RPBE": -0.02, "ωB97M-V on a cluster": 0.1}], "agreement": {"margin": 0.03, "all methods but CCSD(T) on a cluster and RPBE and ωB97M-V on a cluster": {"on_each_member's_sign": {"agree": 1, "disagree": 0, "too_close_to_tell": 1}, "on_each_pair's_order": {"agree": 1, "disagree": 0}}, "all methods": {"on_each_member's_sign": {"agree": 1, "disagree": 1}, "on_each_pair's_order": {"agree": 1, "disagree": 0}}, "HSE06-D3(BJ) against r²SCAN+rVV10": {"on_each_member's_sign": {"agree": 1, "disagree": 0, "too_close_to_tell": 1}, "on_each_pair's_order": {"agree": 1, "disagree": 0}, "mean_difference": 0.01, "mean_absolute_difference_as_percent_of_the_mean_size": 8.7, "mean_absolute_difference_in_changes_between_members_as_percent_of_their_mean_size": 9.5}, "rev-vdW-DF2 against r²SCAN+rVV10": {"on_each_member's_sign": {"agree": 1, "disagree": 0, "too_close_to_tell": 1}, "on_each_pair's_order": {"agree": 1, "disagree": 0}, "mean_difference": -0.11, "mean_absolute_difference_as_percent_of_the_mean_size": 95.7, "mean_absolute_difference_in_changes_between_members_as_percent_of_their_mean_size": 38.1}, "CCSD(T) on a cluster against r²SCAN+rVV10": {"on_each_member's_sign": {"agree": 1, "disagree": 0, "too_close_to_tell": 1}, "on_each_pair's_order": {"agree": 1, "disagree": 0}, "mean_difference": 0.165, "mean_absolute_difference_as_percent_of_the_mean_size": 143.5, "mean_absolute_difference_in_changes_between_members_as_percent_of_their_mean_size": 42.9}, "RPBE against r²SCAN+rVV10": {"on_each_member's_sign": {"agree": 1, "disagree": 0, "too_close_to_tell": 1}, "on_each_pair's_order": {"agree": 1, "disagree": 0}, "mean_difference": -0.065, "mean_absolute_difference_as_percent_of_the_mean_size": 56.5, "mean_absolute_difference_in_changes_between_members_as_percent_of_their_mean_size": 33.3}, "ωB97M-V on a cluster against r²SCAN+rVV10": {"on_each_member's_sign": {"agree": 1, "disagree": 0, "too_close_to_tell": 1}, "on_each_pair's_order": {"agree": 1, "disagree": 0}, "mean_difference": 0.12, "mean_absolute_difference_as_percent_of_the_mean_size": 104.3, "mean_absolute_difference_in_changes_between_members_as_percent_of_their_mean_size": 28.6}}}, {"quantity": "the largest rise on the whole way from the reactants to the products, any desorption included, in eV", "methods_and_checks": ["Plane-wave PAW DFT on slabs in VASP 6.6.1, with no zero-point terms. A learned potential proposed the structures, r²SCAN+rVV10 converged them, and any other method is a single point on those. This sort of step hasn't been checked against measurements. Where 17 of our saddles' energies from the gas were set against experiments, mostly for small molecules on silicon and metals, r²SCAN+rVV10 was off by 0.38 eV on average (70% of their mean size), and too low in 16. On the same structures the error was 0.30 eV (55%) in rev-vdW-DF2, 0.28 eV (51%) in RPBE. These checks, and any counts of repeated searches, are from calculations in our DFT code, another code. On our DFT code's structures for 81 cases, VASP's barriers and energies differed from that code's by a mean 0.016 eV in r²SCAN+rVV10 (1.4% of their mean size), by 0.009 eV or less in HSE06-D3(BJ) and RPBE (under 1%), and by 0.031 eV in rev-vdW-DF2 (3%). In the 38 quickest of 64 cases that were repeated whole, r²SCAN+rVV10's values differed by a median 0.013 eV (1%). But three of those searches ended with another path or site, and had values up to fourfold, or 1.5 eV, apart. RPBE has no dispersion term, so can put a state that dispersion binds, as it does a large adsorbed molecule, far too high. The methods' agreement is therefore also counted without it. A value “on a cluster” is a hybrid's on the slab, corrected to the named method on a cluster that is cut from it, and so isn't independent of that hybrid's."], "members": [{"member": "α-cristobalite SiO₂(101) with 4.9 single silanols per nm²", "note": "Its own record lists a doubt. Its radical was aimed by rule, with no wider search. It takes a hydrogen bond from an OH at the path's start and at its top saddle.", "r²SCAN+rVV10": 0.58, "CCSD(T) on a cluster": 0.56, "HSE06-D3(BJ)": 0.58, "rev-vdW-DF2": 0.57, "RPBE": 0.24, "ωB97M-V on a cluster": 0.56}, {"member": "β-Si₃N₄(0001) with 6.0 NH₂ and 6.0 NH per nm²", "note": "Its radical was aimed by rule, with no wider search.", "r²SCAN+rVV10": 0.22, "CCSD(T) on a cluster": 0.16, "HSE06-D3(BJ)": 0.2, "rev-vdW-DF2": 0.19, "RPBE": 0.02, "ωB97M-V on a cluster": 0.16}], "agreement": {"margin": 0.03, "all methods but CCSD(T) on a cluster and RPBE and ωB97M-V on a cluster": {"on_each_member's_sign": {"agree": 2, "disagree": 0}, "on_each_pair's_order": {"agree": 1, "disagree": 0}}, "all methods": {"on_each_member's_sign": {"agree": 1, "disagree": 0, "too_close_to_tell": 1}, "on_each_pair's_order": {"agree": 1, "disagree": 0}}, "HSE06-D3(BJ) against r²SCAN+rVV10": {"on_each_member's_sign": {"agree": 2, "disagree": 0}, "on_each_pair's_order": {"agree": 1, "disagree": 0}, "mean_difference": -0.01, "mean_absolute_difference_as_percent_of_the_mean_size": 2.5, "mean_absolute_difference_in_changes_between_members_as_percent_of_their_mean_size": 5.6}, "rev-vdW-DF2 against r²SCAN+rVV10": {"on_each_member's_sign": {"agree": 2, "disagree": 0}, "on_each_pair's_order": {"agree": 1, "disagree": 0}, "mean_difference": -0.02, "mean_absolute_difference_as_percent_of_the_mean_size": 5.0, "mean_absolute_difference_in_changes_between_members_as_percent_of_their_mean_size": 5.6}, "CCSD(T) on a cluster against r²SCAN+rVV10": {"on_each_member's_sign": {"agree": 2, "disagree": 0}, "on_each_pair's_order": {"agree": 1, "disagree": 0}, "mean_difference": -0.04, "mean_absolute_difference_as_percent_of_the_mean_size": 10.0, "mean_absolute_difference_in_changes_between_members_as_percent_of_their_mean_size": 11.1}, "RPBE against r²SCAN+rVV10": {"on_each_member's_sign": {"agree": 1, "disagree": 0, "too_close_to_tell": 1}, "on_each_pair's_order": {"agree": 1, "disagree": 0}, "mean_difference": -0.27, "mean_absolute_difference_as_percent_of_the_mean_size": 67.5, "mean_absolute_difference_in_changes_between_members_as_percent_of_their_mean_size": 38.9}, "ωB97M-V on a cluster against r²SCAN+rVV10": {"on_each_member's_sign": {"agree": 2, "disagree": 0}, "on_each_pair's_order": {"agree": 1, "disagree": 0}, "mean_difference": -0.04, "mean_absolute_difference_as_percent_of_the_mean_size": 10.0, "mean_absolute_difference_in_changes_between_members_as_percent_of_their_mean_size": 11.1}}}, {"quantity": "the saddle's energy from the gas, in eV", "methods_and_checks": ["Plane-wave PAW DFT on slabs in VASP 6.6.1, with no zero-point terms. A learned potential proposed the structures, r²SCAN+rVV10 converged them, and any other method is a single point on those. This sort of step hasn't been checked against measurements. Where 17 of our saddles' energies from the gas were set against experiments, mostly for small molecules on silicon and metals, r²SCAN+rVV10 was off by 0.38 eV on average (70% of their mean size), and too low in 16. On the same structures the error was 0.30 eV (55%) in rev-vdW-DF2, 0.28 eV (51%) in RPBE. These checks, and any counts of repeated searches, are from calculations in our DFT code, another code. On our DFT code's structures for 81 cases, VASP's barriers and energies differed from that code's by a mean 0.016 eV in r²SCAN+rVV10 (1.4% of their mean size), by 0.009 eV or less in HSE06-D3(BJ) and RPBE (under 1%), and by 0.031 eV in rev-vdW-DF2 (3%). In the 38 quickest of 64 cases that were repeated whole, r²SCAN+rVV10's values differed by a median 0.013 eV (1%). But three of those searches ended with another path or site, and had values up to fourfold, or 1.5 eV, apart. RPBE has no dispersion term, so can put a state that dispersion binds, as it does a large adsorbed molecule, far too high. The methods' agreement is therefore also counted without it. A value “on a cluster” is a hybrid's on the slab, corrected to the named method on a cluster that is cut from it, and so isn't independent of that hybrid's."], "members": [{"member": "α-cristobalite SiO₂(101) with 4.9 single silanols per nm²", "note": "Its own record lists a doubt. Its radical was aimed by rule, with no wider search. It takes a hydrogen bond from an OH at the path's start and at its top saddle.", "r²SCAN+rVV10": -0.26, "CCSD(T) on a cluster": -0.03, "HSE06-D3(BJ)": -0.25, "rev-vdW-DF2": -0.39, "RPBE": -0.09, "ωB97M-V on a cluster": -0.09}, {"member": "β-Si₃N₄(0001) with 6.0 NH₂ and 6.0 NH per nm²", "note": "Its radical was aimed by rule, with no wider search.", "r²SCAN+rVV10": -0.15, "CCSD(T) on a cluster": 0.05, "HSE06-D3(BJ)": -0.1, "rev-vdW-DF2": -0.25, "RPBE": 0.0, "ωB97M-V on a cluster": 0.01}], "agreement": {"margin": 0.03, "all methods but CCSD(T) on a cluster and RPBE and ωB97M-V on a cluster": {"on_each_member's_sign": {"agree": 2, "disagree": 0}, "on_each_pair's_order": {"agree": 1, "disagree": 0}}, "all methods": {"on_each_member's_sign": {"agree": 0, "disagree": 1, "too_close_to_tell": 1}, "on_each_pair's_order": {"agree": 1, "disagree": 0}}, "HSE06-D3(BJ) against r²SCAN+rVV10": {"on_each_member's_sign": {"agree": 2, "disagree": 0}, "on_each_pair's_order": {"agree": 1, "disagree": 0}, "mean_difference": 0.03, "mean_absolute_difference_as_percent_of_the_mean_size": 14.6, "mean_absolute_difference_in_changes_between_members_as_percent_of_their_mean_size": 36.4}, "rev-vdW-DF2 against r²SCAN+rVV10": {"on_each_member's_sign": {"agree": 2, "disagree": 0}, "on_each_pair's_order": {"agree": 1, "disagree": 0}, "mean_difference": -0.115, "mean_absolute_difference_as_percent_of_the_mean_size": 56.1, "mean_absolute_difference_in_changes_between_members_as_percent_of_their_mean_size": 27.3}, "CCSD(T) on a cluster against r²SCAN+rVV10": {"on_each_member's_sign": {"agree": 0, "disagree": 1, "too_close_to_tell": 1}, "on_each_pair's_order": {"agree": 1, "disagree": 0}, "mean_difference": 0.215, "mean_absolute_difference_as_percent_of_the_mean_size": 104.9, "mean_absolute_difference_in_changes_between_members_as_percent_of_their_mean_size": 27.3}, "RPBE against r²SCAN+rVV10": {"on_each_member's_sign": {"agree": 1, "disagree": 0, "too_close_to_tell": 1}, "on_each_pair's_order": {"agree": 1, "disagree": 0}, "mean_difference": 0.16, "mean_absolute_difference_as_percent_of_the_mean_size": 78.0, "mean_absolute_difference_in_changes_between_members_as_percent_of_their_mean_size": 18.2}, "ωB97M-V on a cluster against r²SCAN+rVV10": {"on_each_member's_sign": {"agree": 1, "disagree": 0, "too_close_to_tell": 1}, "on_each_pair's_order": {"agree": 1, "disagree": 0}, "mean_difference": 0.165, "mean_absolute_difference_as_percent_of_the_mean_size": 80.5, "mean_absolute_difference_in_changes_between_members_as_percent_of_their_mean_size": 9.1}}}, {"quantity": "the adsorption energy, in eV", "methods_and_checks": ["Plane-wave PAW DFT on slabs in VASP 6.6.1, with no zero-point terms. A learned potential proposed the structures, r²SCAN+rVV10 converged them, and any other method is a single point on those. This sort of step hasn't been checked against measurements. Where 17 of our saddles' energies from the gas were set against experiments, mostly for small molecules on silicon and metals, r²SCAN+rVV10 was off by 0.38 eV on average (70% of their mean size), and too low in 16. On the same structures the error was 0.30 eV (55%) in rev-vdW-DF2, 0.28 eV (51%) in RPBE. These checks, and any counts of repeated searches, are from calculations in our DFT code, another code. On our DFT code's structures for 81 cases, VASP's barriers and energies differed from that code's by a mean 0.016 eV in r²SCAN+rVV10 (1.4% of their mean size), by 0.009 eV or less in HSE06-D3(BJ) and RPBE (under 1%), and by 0.031 eV in rev-vdW-DF2 (3%). In the 38 quickest of 64 cases that were repeated whole, r²SCAN+rVV10's values differed by a median 0.013 eV (1%). But three of those searches ended with another path or site, and had values up to fourfold, or 1.5 eV, apart. RPBE has no dispersion term, so can put a state that dispersion binds, as it does a large adsorbed molecule, far too high. The methods' agreement is therefore also counted without it. A value “on a cluster” is a hybrid's on the slab, corrected to the named method on a cluster that is cut from it, and so isn't independent of that hybrid's."], "members": [{"member": "α-cristobalite SiO₂(101) with 4.9 single silanols per nm²", "note": "Its own record lists a doubt. Its radical was aimed by rule, with no wider search. It takes a hydrogen bond from an OH at the path's start and at its top saddle.", "r²SCAN+rVV10": -0.49, "CCSD(T) on a cluster": -0.46, "HSE06-D3(BJ)": -0.47, "rev-vdW-DF2": -0.46, "RPBE": -0.21, "ωB97M-V on a cluster": -0.47}, {"member": "β-Si₃N₄(0001) with 6.0 NH₂ and 6.0 NH per nm²", "note": "Its radical was aimed by rule, with no wider search.", "r²SCAN+rVV10": -0.16, "CCSD(T) on a cluster": -0.08, "HSE06-D3(BJ)": -0.13, "rev-vdW-DF2": -0.19, "RPBE": 0.02, "ωB97M-V on a cluster": -0.1}], "agreement": {"margin": 0.03, "all methods but CCSD(T) on a cluster and RPBE and ωB97M-V on a cluster": {"on_each_member's_sign": {"agree": 2, "disagree": 0}, "on_each_pair's_order": {"agree": 1, "disagree": 0}}, "all methods": {"on_each_member's_sign": {"agree": 1, "disagree": 0, "too_close_to_tell": 1}, "on_each_pair's_order": {"agree": 1, "disagree": 0}}, "HSE06-D3(BJ) against r²SCAN+rVV10": {"on_each_member's_sign": {"agree": 2, "disagree": 0}, "on_each_pair's_order": {"agree": 1, "disagree": 0}, "mean_difference": 0.025, "mean_absolute_difference_as_percent_of_the_mean_size": 7.7, "mean_absolute_difference_in_changes_between_members_as_percent_of_their_mean_size": 3.0}, "rev-vdW-DF2 against r²SCAN+rVV10": {"on_each_member's_sign": {"agree": 2, "disagree": 0}, "on_each_pair's_order": {"agree": 1, "disagree": 0}, "mean_difference": 0.0, "mean_absolute_difference_as_percent_of_the_mean_size": 9.2, "mean_absolute_difference_in_changes_between_members_as_percent_of_their_mean_size": 18.2}, "CCSD(T) on a cluster against r²SCAN+rVV10": {"on_each_member's_sign": {"agree": 2, "disagree": 0}, "on_each_pair's_order": {"agree": 1, "disagree": 0}, "mean_difference": 0.055, "mean_absolute_difference_as_percent_of_the_mean_size": 16.9, "mean_absolute_difference_in_changes_between_members_as_percent_of_their_mean_size": 15.2}, "RPBE against r²SCAN+rVV10": {"on_each_member's_sign": {"agree": 1, "disagree": 0, "too_close_to_tell": 1}, "on_each_pair's_order": {"agree": 1, "disagree": 0}, "mean_difference": 0.23, "mean_absolute_difference_as_percent_of_the_mean_size": 70.8, "mean_absolute_difference_in_changes_between_members_as_percent_of_their_mean_size": 30.3}, "ωB97M-V on a cluster against r²SCAN+rVV10": {"on_each_member's_sign": {"agree": 2, "disagree": 0}, "on_each_pair's_order": {"agree": 1, "disagree": 0}, "mean_difference": 0.04, "mean_absolute_difference_as_percent_of_the_mean_size": 12.3, "mean_absolute_difference_in_changes_between_members_as_percent_of_their_mean_size": 12.1}}}, {"quantity": "the reaction energy, in eV", "methods_and_checks": ["Plane-wave PAW DFT on slabs in VASP 6.6.1, with no zero-point terms. A learned potential proposed the structures, r²SCAN+rVV10 converged them, and any other method is a single point on those. This sort of step hasn't been checked against measurements. Where 17 of our saddles' energies from the gas were set against experiments, mostly for small molecules on silicon and metals, r²SCAN+rVV10 was off by 0.38 eV on average (70% of their mean size), and too low in 16. On the same structures the error was 0.30 eV (55%) in rev-vdW-DF2, 0.28 eV (51%) in RPBE. These checks, and any counts of repeated searches, are from calculations in our DFT code, another code. On our DFT code's structures for 81 cases, VASP's barriers and energies differed from that code's by a mean 0.016 eV in r²SCAN+rVV10 (1.4% of their mean size), by 0.009 eV or less in HSE06-D3(BJ) and RPBE (under 1%), and by 0.031 eV in rev-vdW-DF2 (3%). In the 38 quickest of 64 cases that were repeated whole, r²SCAN+rVV10's values differed by a median 0.013 eV (1%). But three of those searches ended with another path or site, and had values up to fourfold, or 1.5 eV, apart. RPBE has no dispersion term, so can put a state that dispersion binds, as it does a large adsorbed molecule, far too high. The methods' agreement is therefore also counted without it. A value “on a cluster” is a hybrid's on the slab, corrected to the named method on a cluster that is cut from it, and so isn't independent of that hybrid's."], "members": [{"member": "α-cristobalite SiO₂(101) with 4.9 single silanols per nm²", "note": "Its own record lists a doubt. Its radical was aimed by rule, with no wider search. It takes a hydrogen bond from an OH at the path's start and at its top saddle.", "r²SCAN+rVV10": -0.72, "CCSD(T) on a cluster": -0.68, "HSE06-D3(BJ)": -0.82, "rev-vdW-DF2": -0.87, "RPBE": -0.86, "ωB97M-V on a cluster": -0.71}, {"member": "β-Si₃N₄(0001) with 6.0 NH₂ and 6.0 NH per nm²", "note": "Its radical was aimed by rule, with no wider search.", "r²SCAN+rVV10": -0.88, "CCSD(T) on a cluster": -0.82, "HSE06-D3(BJ)": -0.96, "rev-vdW-DF2": -1.03, "RPBE": -1.01, "ωB97M-V on a cluster": -0.85}], "agreement": {"margin": 0.03, "all methods but CCSD(T) on a cluster and RPBE and ωB97M-V on a cluster": {"on_each_member's_sign": {"agree": 2, "disagree": 0}, "on_each_pair's_order": {"agree": 1, "disagree": 0}}, "all methods": {"on_each_member's_sign": {"agree": 2, "disagree": 0}, "on_each_pair's_order": {"agree": 1, "disagree": 0}}, "HSE06-D3(BJ) against r²SCAN+rVV10": {"on_each_member's_sign": {"agree": 2, "disagree": 0}, "on_each_pair's_order": {"agree": 1, "disagree": 0}, "mean_difference": -0.09, "mean_absolute_difference_as_percent_of_the_mean_size": 11.2, "mean_absolute_difference_in_changes_between_members_as_percent_of_their_mean_size": 12.5}, "rev-vdW-DF2 against r²SCAN+rVV10": {"on_each_member's_sign": {"agree": 2, "disagree": 0}, "on_each_pair's_order": {"agree": 1, "disagree": 0}, "mean_difference": -0.15, "mean_absolute_difference_as_percent_of_the_mean_size": 18.8, "mean_absolute_difference_in_changes_between_members_as_percent_of_their_mean_size": 0.0}, "CCSD(T) on a cluster against r²SCAN+rVV10": {"on_each_member's_sign": {"agree": 2, "disagree": 0}, "on_each_pair's_order": {"agree": 1, "disagree": 0}, "mean_difference": 0.05, "mean_absolute_difference_as_percent_of_the_mean_size": 6.2, "mean_absolute_difference_in_changes_between_members_as_percent_of_their_mean_size": 12.5}, "RPBE against r²SCAN+rVV10": {"on_each_member's_sign": {"agree": 2, "disagree": 0}, "on_each_pair's_order": {"agree": 1, "disagree": 0}, "mean_difference": -0.135, "mean_absolute_difference_as_percent_of_the_mean_size": 16.9, "mean_absolute_difference_in_changes_between_members_as_percent_of_their_mean_size": 6.3}, "ωB97M-V on a cluster against r²SCAN+rVV10": {"on_each_member's_sign": {"agree": 2, "disagree": 0}, "on_each_pair's_order": {"agree": 1, "disagree": 0}, "mean_difference": 0.02, "mean_absolute_difference_as_percent_of_the_mean_size": 2.5, "mean_absolute_difference_in_changes_between_members_as_percent_of_their_mean_size": 12.5}}}]}